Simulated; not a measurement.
{"formula": "Ba2TiS4", "space_group": "Pnma", "property": "point defect", "of": {"defect": "Ba vacancy", "site": ["Ba", "4c", 0.367, 0.25, 0.9168]}, "method": {"name": "r²SCAN+rVV10 supercell at one k-point, searched from several starting structures in PBEsol, corrected for its size, and set against HSE06's band edges", "program": "VASP 6.6.1, with our DFT code for the band edges and the permittivity, and pydefect 0.10.1 for the correction"}, "notes": ["Charges from +2 to −2 were calculated, in a supercell of 56 atoms whose images lie 11.4 Å apart. There, at one mean-value k-point, away from Γ, VASP relaxed 35 defect structures with PBEsol, and then, with r²SCAN+rVV10, the best at each charge that the defect held. A relaxation stops, often at its first step in the second functional, once it is predicted to gain under 4 meV more in the first or 8 meV in the second, and that gain is counted. One that runs out of steps may have up to 50 meV left. The size correction (after Kumagai and Oba) uses a static permittivity of 12 to 20 by axis. Of two sites it is on the one that is lowest at a charge of −2, by 0.58 eV in PBEsol. Its other charges were started only there, and on another site its levels may differ.", "Only the nearest neighbours are listed, so longer bonds may be left out.", "The remaining notes are on the crystal's structure and ground state.", "The gap in r²SCAN+rVV10 is typically 20 to 30% too narrow, by our tests."], "caution": "Some of these results are doubtful; see the notes after them.", "values": {"stable_charges": null, "transition_levels": null, "formation_energy_with_fermi_level_at_valence_band_top_eV": null, "formation_energy_with_fermi_level_in_mid_gap_eV": null}, "structure": {"cell": {"a": 9.083, "b": 6.815, "c": 12.329}, "sites": [["Ba", "4c", 0.0246, 0.25, 0.1734], ["Ba", "4c", 0.367, 0.25, 0.9168], ["Ti", "4c", 0.2721, 0.25, 0.5737], ["S", "4c", 0.0187, 0.25, 0.9067], ["S", "4c", 0.1927, 0.25, 0.4009], ["S", "8d", 0.1672, 0.5096, 0.6503]], "relaxed_in": "r²SCAN+rVV10", "starting_structure": "a measured one from the Crystallography Open Database"}, "ground_state": {"method": "r²SCAN+rVV10", "program": "our DFT code", "energy_above_hull_meV_per_atom": 0, "magnetic_order": "none"}, "notes_on_the_results": {"notes": ["The band edges are HSE06's, by our DFT code, 3.0 eV apart. Aligned by the mean electrostatic potential, HSE06's valence-band top lies 0.33 eV below r²SCAN+rVV10's, and its conduction-band bottom 0.26 eV above r²SCAN+rVV10's, whose gap is 2.37 eV with the supercell's settings. Unless it is said below, a deep level stays put while those edges move, so its depth changes by that edge's shift.", "The defect's levels aren't settled, since at a charge of 0 the whole cell rearranged. Started from the same rearrangement, the perfect supercell gains nothing that matters in PBEsol, so the rearrangement is the defect's own, and reaches too far for this cell.", "The study goes on without counting those runs of the defect, so none of the numbers below is settled. As the Fermi level rises through the gap, the defect's charge goes from +2 to 0, then −1, then −2. (+2/0) isn't settled: at a charge of +1, its electron might trap itself in so polar a crystal, and no distortion that would trap it was calculated. Whatever that state's energy, the charges +2 and 0 cross 0.69 eV above the valence-band top and 2.27 eV below the conduction-band bottom. The charge of 0 may not be stable at all, since the state at a charge of +1 may lie lower. (0/−1) lies 0.71 eV above the valence-band top and 2.25 eV below the conduction-band bottom. (−1/−2) lies 0.78 eV above the valence-band top and 2.18 eV below the conduction-band bottom: its hole traps itself on a pair of S that were 3.45 Å apart. That comes from the closed shell's own orbital, counted from the band edge, which avoids the self-interaction that spreads such a carrier. This level moves with that edge, so HSE06's shift is no part of its depth. In our tests a carrier that spreads this far over its neighbours came out 0.2 to 0.3 eV too deep in a cell of the usual size.", "At a charge of −2, its 8 nearest S (at first 3.17 to 3.71 Å away) move by up to 0.2 Å outwards, and its nearest Ti (at first 3.68 Å away) moves about 0.05 Å outwards. At a charge of 0, one S atom nearby moves 1.7 Å, and then has 1 S at 2.08 Å and 1 Ti at 2.42 Å, while one other S atom moves 1.1 Å. At a charge of +2, one S atom nearby moves 3.2 Å, into the empty site, and then has 2 S at 2.11 Å, while one other S atom moves 3.2 Å towards the site. At a charge of −1 the defect has the trapped hole. It is shared by two S, which close from 3.45 to 3.29 Å and hold 28% and 26% of its orbital. Farther out, one Ba at 5.87 Å moves most, by 0.45 Å.", "Formation energy, not settled: 0.86 eV with the Fermi level in mid-gap (0.95 eV at the valence-band top and −2.10 eV at the conduction-band bottom), under the conditions of growth that favour the defect most, with a chemical potential, counted from the element at 0 K, of −4.98 eV for Ba, in equilibrium with solid BaTiS₃ from Alexandria and solid BaS₃ from the Materials Project. Under the conditions that favour it least, it costs 1.47 eV more. Where the energy is below zero, the defect would form until it had moved the Fermi level.", "At a charge of −1 the defect can capture an electron from the conduction-band bottom, which frees 2.18 eV. Its luminescence isn't settled, since its levels aren't, so these numbers are only for information. The atoms then move, by 6.5 amu^½ Å in mass-weighted distance, and give 0.47 eV to phonons, so the emission peaks at 1.71 eV. Of that relaxation, 0.20 eV is the correction for the cell's size, mostly for the ions' polarisation beyond it. The motion and its forces are only those within the cell. By the forces that set off that motion, the phonons' mean energy is 29 meV, and so the Huang–Rhys factor is 16. That makes the band 0.28 eV wide at half its height in the cold, and 0.39 eV at 300 K. The two states' parabolas cross 1.5 eV up, which is the classical barrier to capture without light. Any error in HSE06's gap passes into these energies.", "At a charge of +2, +1 and 0 at least one starting structure didn't settle, or rearranged the whole cell, and is left out. At a charge of 0 or above, the vacancy's holes can bond the anions around it in many ways. So further starting structures brought those anions together, or moved one towards the empty site. The most promising new structures, if any, were also relaxed in r²SCAN+rVV10, and count where it finds them clearly lower. A still lower one isn't ruled out.", "These further numbers aren't settled. Another state at a charge of 0 isn't counted, since the whole cell rearranged. If it is counted, then by r²SCAN+rVV10's own states, at +2, 0, −1 and −2, without the trapped one, (+2/0) lies 0.52 eV above the valence-band top, and (0/−2) lies 0.91 eV above the valence-band top. With a calculated band mass of 0.87 free-electron masses, a hydrogen-like model would bind the electron at a charge of +1 by roughly 0.21 eV.", "The remaining notes are on the crystal's structure and ground state.", "Learned potentials relaxed some other structures of this formula and put them higher, and DFT didn't calculate them, so one may still be lower."], "on_the_method": {"known_error": "This sort of defect wasn't checked systematically, but donors' levels deeper than 0.1 eV were 0.4 eV from measured ones on average, and anion vacancies' 0.6 eV; formation energies were 0.5 eV off for Schottky and Frenkel pairs, nearly all in halides, and a like calculation of neutral oxygen vacancies was 0.8 eV off."}}, "run_times": {"this_property": ["Our DFT code, r²SCAN single point (28 atoms, 18 k-points): 20 s on 4 vCPUs (AMD EPYC).", "Our DFT code, r²SCAN single point (28 atoms, 48 k-points): 13 s on 16 vCPUs (AMD EPYC).", "Our DFT code, r²SCAN single point with band energies, 2 runs (28 atoms, 18 k-points): 13 s (bands at 19 k-points) and 23 s (bands at 44 k-points) on 16 vCPUs (AMD EPYC).", "Our DFT code, HSE06 single point with band energies (28 atoms, 18 k-points, bands at 1 k-point): 3.7 min on 32 vCPUs (AMD EPYC).", "Our DFT code, r²SCAN single point with band energies (28 atoms, 32 k-points, bands at 4 k-points): 14 s on 16 vCPUs (AMD EPYC).", "Our DFT code, r²SCAN DFPT Γ-point phonons, permittivity and Born charges with their ground state (28 atoms, 24 k-points, further k-points of its own for the field's response): 1.8 min on 16 vCPUs (AMD EPYC).", "pydefect, finite-size charge corrections, 34 runs: 2 to 4 s each on 4 vCPUs, summing to 77 s.", "Its runs, timed or not, include those on the perfect crystal, and any on an element, but not those behind its hull of competing phases."]}}